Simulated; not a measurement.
{"formula": "Li2AgCuF6", "space_group": "P2_1/c", "property": "altermagnetism and spin splitting", "method": {"name": "r²SCAN+U (U = 3 eV on Cu)", "program": "dft", "known_error": "Its classing of a given order agreed with a second analysis for all 137 antiferromagnets in our tests, so it is as sure as the calculated order and structure."}, "notes": ["In the calculated order, spins are opposed in half of the Ag–Cu pairs at 3.75 Å and in half at 3.98 Å. The real crystal's pattern can be another.", "The remaining notes are on the crystal's structure and ground state.", "r²SCAN+U can choose the wrong magnetic order, or give one to a crystal that really has none.", "Where Cu is beyond divalent, the gap and the moments can be false: r²SCAN with a U gave both to LaCuO₃, whose films are paramagnetic metals (Wang et al., arXiv:2504.07369, 2025)."], "caution": "The crystal's structure or ground state is in some doubt; see the notes after the results.", "structure": {"cell": {"a": 5.182, "b": 5.412, "c": 9.228, "beta": 120.54}, "sites": [["Li", "4e", 0.2315, 0.0319, 0.7155], ["Ag", "2a", 0, 0, 0], ["Cu", "2d", 0.5, 0, 0.5], ["F", "4e", 0.1894, 0.6691, 0.372], ["F", "4e", 0.1445, 0.1546, 0.4692], ["F", "4e", 0.4587, 0.1509, 0.3018]], "relaxed_in": "r²SCAN+U (U = 3 eV on Cu)", "starting_structure": "a calculated one from the Alexandria database"}, "values": {"is_altermagnet": false, "largest_spin_moment_within_a_sphere_μB": 0.79, "best_other_order_less_best_altermagnet_meV_per_magnetic_atom": -5.3}, "ground_state": {"method": "r²SCAN+U", "program": "dft", "energy_above_hull_meV_per_atom": 34, "magnetic_order": "antiferromagnetic"}, "notes_on_the_results": {"notes": ["It isn't an altermagnet, since a translation takes one spin's atoms to the other's, which makes the two spins' bands the same at every k-point. Of the orders that were searched, the best altermagnet lies 5.3 meV per Ag or Cu atom higher.", "The remaining notes are on the crystal's structure and ground state.", "The crystal has moments on Ag, which has no U, and in our tests on such compounds the gap in r²SCAN+U was typically a third of HSE06's."]}}